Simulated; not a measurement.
{"material": "amorphous Zr₆₇Ta₃₃ oxide", "nominal_atomic_percent": {"O": 68.4, "Ta": 10.43, "Zr": 21.17}, "how_its_cells_were_made": "The learned potential PET-MAD-S 1.6 cooled 6 melts of about 99 atoms (starting temperature 4300 to 4500 K) at 95 to 98 K/ps, with its pressure corrected to DFT's, to 45% of their starting temperature, and then to 300 K in a few ps. VASP, in r²SCAN+rVV10 without spin, then relaxed each glass's atoms and volume at 0 K. Springs kept the hot anions from pairing. So fast a quench leaves more disorder than a real glass has, and the composition may really crystallise or unmix.", "cells": 6, "density": {"method": "The volume that VASP's r²SCAN+rVV10 gave after the learned potential's quench.", "known_error": "It was 4% from the measured density (root mean square) in 45 oxide glasses and dense films.", "g_per_cm3": 6.44}, "thermal_conductivity": {"method": "Calculated by the harmonic theory of Allen and Feldman, in r²SCAN+rVV10 without spin, by our plane-wave PAW DFT code. That relaxed each cell's atoms again at its volume, to 0.003 eV/Å, and found its force constants by perturbation theory, at 500 eV and Γ. They were interpolated to 4×4×4 wavevectors, with the long-ranged forces of the Born charges. A mode's diffusivity sums its couplings to the others by the heat flux, and we gave that sum's delta function a Gaussian's standard deviation of 1.1 to 1.2 meV, which is four spacings of the lower half of the modes. The modes have Bose–Einstein statistics, and the structure is frozen at every temperature. Anharmonicity, the long free paths of sound waves, any electrons' heat and a film's interfaces are left out.", "known_error": "It usually reads low, and it failed its check on films. For about 55 bulk oxide glasses at room temperature, it gave a median 0.8 of the measured value, and 0.65 to 1.1 for eight in ten. About a quarter of those were measured as diffusivities, which we multiplied by our own heat capacities. For 19 oxide and nitride films the median was 0.8 too, but that range was 0.5 to 1.6, and it predicted the changes between one laboratory's films no better than assuming none. In–Zn and In–Ga–Zn oxides read 0.45 to 0.75, and no oxide of Hf or Zr could be checked. Other temperatures are nearly unchecked, and the cold values can be much lower still, as Si₃N₄'s was at 100 K.", "numerical_tests": "In tests on three to fourteen oxide cells each, other k-points, a higher cutoff or HSE06 moved the value at 300 K by under 2%. Twice the atoms moved Al₂O₃'s by 2%, and SiO₂'s by −1 ± 8%. VASP's force constants, with our own sum, agreed within 3% in two cells.", "at_300_k_w_per_m_k": 0.916, "its_standard_error_over_the_cells": 0.02, "by_cell_at_300_k_w_per_m_k": {"1": 0.896, "2": 0.935, "3": 0.945, "4": 0.951, "5": 0.84, "6": 0.932}, "thermal_diffusivity_at_300_k_mm2_per_s": 0.373, "by_temperature_w_per_m_k": {"100 K": 0.438, "150 K": 0.619, "200 K": 0.752, "250 K": 0.848, "300 K": 0.916, "400 K": 1.0, "500 K": 1.05, "600 K": 1.08}}, "minimum_thermal_conductivity": {"method": "Cahill and Pohl's formula, for comparison, with the speeds of sound from Voigt's averages of VASP's r²SCAN+rVV10 elastic constants. For those a learned potential proposed how the ions follow a strain.", "known_error": "For about 75 oxides and nitrides, the value at 300 K was a median 1.0 times the measured one, and 0.7 to 1.6 for eight in ten. Such cells' Young's moduli average about a fifth under the measured ones, so the speeds are probably a tenth low.", "longitudinal_and_transverse_speeds_km_per_s": [5.25, 2.73], "at_300_k_w_per_m_k": 0.97, "at_high_temperature_w_per_m_k": 1.1}, "thermodynamics": {"method": "Our harmonic sums over the same r²SCAN+rVV10 modes of our DFT code, at constant volume.", "known_error": "They weren't checked against measurements. They leave out anharmonicity, expansion, the glass transition and the configurational entropy.", "heat_capacity_j_per_g_k": {"100 K": 0.152, "150 K": 0.235, "200 K": 0.299, "250 K": 0.346, "300 K": 0.381, "400 K": 0.426, "500 K": 0.451, "600 K": 0.467}, "vibrational_entropy_at_300_k_j_per_k_and_mole_of_atoms": 19.3, "zero_point_energy_mev_per_atom": 69.6}, "vibrations": {"method": "Our sums over the same harmonic r²SCAN+rVV10 modes and Allen–Feldman diffusivities of our DFT code, with the cells pooled. A participation ratio is 1 where all atoms share a mode's energy equally.", "known_error": "They weren't checked against measurements. In four cells of various glasses, VASP's wavenumbers agreed within about 5 cm⁻¹ (root mean square). So small a cell describes the lowest band poorly, and overstates a localised mode's participation ratio.", "columns": ["per cent of the modes", "their mean diffusivity in mm²/s", "per cent of the conductivity at 300 K", "their mean participation ratio at Γ", "per cent of the infrared intensity at Γ, by the Born charges of every cell"], "by_wavenumber_per_cm": {"0 to 50": [1.6, 0.902, 5.1, 0.16, 0.1], "50 to 100": [6.5, 0.553, 12.6, 0.25, 0.7], "100 to 150": [8.6, 0.447, 13.3, 0.31, 1.4], "150 to 200": [8.8, 0.408, 12.1, 0.37, 3.6], "200 to 250": [8.7, 0.362, 10.2, 0.4, 7.5], "250 to 300": [8.9, 0.347, 9.5, 0.43, 11.4], "300 to 350": [8.1, 0.319, 7.6, 0.43, 13.7], "350 to 400": [7.3, 0.305, 6.1, 0.38, 9.7], "400 to 450": [7.2, 0.304, 5.6, 0.37, 10.7], "450 to 500": [6.9, 0.285, 4.7, 0.32, 10.2], "500 to 550": [5.7, 0.284, 3.5, 0.29, 7.2], "550 to 600": [5.0, 0.287, 2.8, 0.25, 6.9], "600 to 650": [3.9, 0.308, 2.2, 0.25, 5.4], "650 to 700": [3.2, 0.314, 1.6, 0.26, 3.4], "700 to 750": [2.9, 0.335, 1.4, 0.24, 2.8], "750 to 800": [2.3, 0.318, 0.9, 0.23, 1.8], "800 to 850": [2.1, 0.204, 0.5, 0.15, 1.6], "850 to 900": [1.4, 0.144, 0.2, 0.1, 1.0], "900 to 950": [0.7, 0.078, 0.1, 0.06, 0.8], "950 to 1000": [0.2, 0.019, 0.0, 0.05, 0.1]}}, "dielectric_response": {"method": "Perturbation theory in r²SCAN+rVV10 by our DFT code, on a shifted 2×2×2 mesh, with the ions' part from the harmonic modes at Γ. One soft mode can dominate that part in a cell, so these are medians over every cell.", "known_error": "These weren't themselves checked against measurements. In 356 oxide cells both constants were a median 2% above those of a method in VASP, whose static constant erred by about 25% against measured oxides. That one was 1.6 to 1.8 times too high for five of nine films with much La or Zr, and only 0.4 to 0.6 of the four highest measured constants, those of Nb₂O₅, SrTa₂O₆, LaLuO₃ and a bismuth borate.", "electronic_dielectric_constant": 4.66, "static_dielectric_constant": 24.0, "mean_born_charges_e": {"O": -2.55, "Ta": 6.01, "Zr": 5.31}}, "run_times": ["r²SCAN+rVV10 relaxation, perturbation theory with a field and Allen–Feldman sums in our DFT code, 6 runs (98 to 102 atoms): 501 to 637 s each on 16 vCPUs (AMD EPYC)."]}